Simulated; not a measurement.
{"kind": "the pinning of a ferroelectric domain wall by a point defect", "material": "AlN", "phase": "wurtzite (P6₃mc), whose non-polar parent has flat hexagonal layers. That phase is assumed, and needn't be the stable one, nor switch in practice", "condition": "a bulk crystal strained across its polar axis, by +4% in both directions, with c relaxed, as in a film", "wall": "180° wall on (10-10), the zigzag inversion boundary IDB*", "defect": "O in place of N, with a charge of +1", "site": "at (0.667, 0.333, 0) of the non-polar parent's cell", "method": "Plane-wave PAW DFT at 0 K, with no applied field and no zero-point energy, in our DFT code, whose builds are named with the runs below. The main method is r²SCAN+rVV10, on whose forces the structures were relaxed. The periodic cell has 216 sites and two walls, and is 25 Å long. Its vectors are held at the clean cell's, midway through a step. The defect repeats every 9.7 Å along the wall, one to 94 Å², and every energy is for that area. A uniform background balances its charge, with no correction. Its images make a charged sheet, whose field can attract a wall that is more polarisable than a domain. One wall was put at 4 places, 2.8 Å apart. At each, the defect began on its own site, wherever the switching had carried that, and its diffusion wasn't searched. Deep in a domain the defect lies 7.5 Å or more from either wall. Each time DFT relaxed it, the learned potential PET-MAD then relaxed 11 shaken copies, and DFT tried the lowest other forms that it found, and those from the wall's other places, if any. A wall's stated distance leaves out any slide or lean of under a fifth of a step. At its lowest place, the host's moves and any empty site count from a clean cell whose wall lies only about there, which can shift them by 0.1 Å or more. A climbing elastic band joins each place to the next. It began on the clean wall's path, and on another too where PET-MAD found a lower one from other orders of the moving rows. The wall was held flat, so that all the rows of atoms in one plane reverse together, and PET-MAD proposed the band's steps. A wall that moves row by row meets lower barriers. The values in r²SCAN, PBEsol, LDA and HSE06 are single points on the main method's structures, stretched to each one's own lattice, which tend to agree better than separate relaxations would. Our DFT code's energies are on a shifted 2×2×1 k-mesh, at a cutoff of 540 eV (510 in HSE06). Its search for lower electronic states was on for each of those points, which were closed shells, without spin.", "numerical_checks": "For 55 cases in AlN, GaN and ZnO, a cell of 1.5 or 2 times the area, with longer columns, changed 54 bindings by 0.012 eV on average (7% of their mean size, and 0.15 eV at most, though some under 0.04 eV rose by half or more), and one by 0.22 eV, or 46% (GaN's N vacancy with a charge of +3, which took another form in the wider cell). But the barrier through the defect, less the clean wall's, fell in 46 of the 47 that have one, on average by about 100% of its mean size, and in nine enough to change its sign. For three defects in PbTiO₃, at 2.25 times the area, those two changes were 27% and 87%. For six at HfO₂'s Pbca wall, at twice the area, they were 7% and 104%, and for a charged vacancy the second changed sign. At another of HfO₂'s (010) walls three bindings fell by 8 to 38%, most for a charged vacancy that had held the wall partway through a step. So barriers, and such bindings, hold only for the cell that is named. Other walls of fluorites, and the niobates, hadn't been compared so. In 16 cases VASP's bindings on the same structures differed by 4% on average. Three times as many shaken copies changed none of 15 defects in AlN, HfO₂ and PbTiO₃ by over 1 meV, but shakes can miss a lower form altogether. Only fluorites can have had such starts, and the method says if they did. ", "series": ["The 180° wall on (10-10), the zigzag inversion boundary IDB*, in AlN, a bulk crystal strained across its polar axis, by +4% in both directions, with c relaxed, as in a film, with a defect at (0.667, 0.333, 0) of the non-polar parent's cell, in a supercell of 216 sites, changing the defect", "The 180° wall on (10-10), the zigzag inversion boundary IDB*, in AlN, with O in place of N, with a charge of +1, at (0.667, 0.333, 0) of the non-polar parent's cell, changing the biaxial strain"], "lab_check": "No measured barrier or binding energy was found, nor any directly measured wall energy, so those are unchecked. The main method met five of six marks on walls' structure and gap, which were set beforehand. At GaN's (10-10) wall one domain's Ga layers lie 7.5 pm along c from the other's N layers, against a measured 8 ± 1 (7% less), and the wall expands by 4.7 pm, against 0 ± 4, which is the miss (1.7% of the planes' spacing; Labat et al., doi:10.1021/acsnano.5b03857). That plane is lower than (11-20), as is seen. The gap there is unchanged within 0.4%, where luminescence suggests a fall of 0.55% (arXiv:1607.04036). That met its mark only barely, so small changes of a gap shouldn't be trusted. In GaN with 31% Sc, the steps between facing columns are 2% larger for the metals, and 15% smaller for N, than those imaged in a film that its authors modelled at that share (arXiv:2312.08645).", "frame": "The wall lies in the xy plane, with the domain A above it and B below, and a step moves it upwards, so that B grows. From the non-polar parent, A's cations are shifted against its anions towards +x, and B's towards −x, and at a 90° wall both towards +z as well. A row is a line of atoms along x.", "meanings": "The binding energy is how far the lowest of the wall's places lies below the defect deep in the domain that it prefers. It's about zero or negative for a defect that repels the wall. The highest climb is the largest rise from any place to a later one as the wall passes, where steps beyond those calculated are taken to have the clean barrier.", "binding_energy_eV": {"r²SCAN+rVV10": 0.098, "r²SCAN": 0.098, "PBEsol": 0.094, "LDA": 0.095, "HSE06": 0.101}, "energy_deep_in_B_less_that_deep_in_A_eV": {"r²SCAN+rVV10": 0.0, "r²SCAN": 0.0, "PBEsol": -0.001, "LDA": 0.0, "HSE06": 0.0}, "clean_wall's_barrier_eV": {"r²SCAN+rVV10": 2.007, "r²SCAN": 2.039, "PBEsol": 1.765, "LDA": 1.817, "HSE06": 1.975}, "barrier_of_the_step_through_the_defect_upwards_and_downwards_eV": {"r²SCAN+rVV10": [1.87, 2.018], "r²SCAN": [1.906, 2.055], "PBEsol": [1.634, 1.77], "LDA": [1.68, 1.817], "HSE06": [1.842, 1.991]}, "highest_climb_to_pass_the_defect_upwards_and_downwards_eV": {"r²SCAN+rVV10": [2.114, 2.108], "r²SCAN": [2.146, 2.141], "PBEsol": [1.867, 1.862], "LDA": [1.921, 1.915], "HSE06": [2.082, 2.079]}, "agreement": "The methods agree on the sign of the defect's binding energy to the wall, and span 7% of the largest value. The methods agree on the sign of the barrier of the step through the defect, as the mean of its two directions, less the clean wall's, and span 16% of the largest value. The methods agree on the sign of the highest climb to pass the defect, in the harder direction, less the clean wall's barrier, and span 6% of the largest value.", "as_the_wall_passes": {"states": ["defect deep in A", "wall 4.7 Å below the defect", "top of band 1", "wall 1.9 Å below the defect", "top of band 2", "wall 0.9 Å above the defect", "top of band 3", "wall 3.7 Å above the defect", "defect deep in B"], "energies_eV": {"r²SCAN+rVV10": [0.0, 0.009, 2.01, 0.05, 1.92, -0.098, 2.016, -0.025, 0.0], "r²SCAN": [0.0, 0.009, 2.043, 0.051, 1.957, -0.098, 2.048, -0.025, 0.0], "PBEsol": [0.0, 0.007, 1.768, 0.041, 1.675, -0.095, 1.773, -0.022, -0.001], "LDA": [0.0, 0.007, 1.819, 0.041, 1.721, -0.096, 1.825, -0.022, 0.0], "HSE06": [0.0, 0.009, 1.978, 0.048, 1.891, -0.101, 1.981, -0.024, 0.0]}}, "in_r²SCAN+rVV10": {"clean_wall_energy_mJ_per_m2": 208, "single_domain": {"lattice_Å": {"a": 3.228, "c": 4.846}, "tensile_stress_GPa": {"a": 16.4, "c": 0.0}, "change_of_polarisation_as_the_wall_passes_by_Berry_phases_µC_per_cm2": 232.2}, "deep_in_A": {"O in place of N": {"distances_to_the_nearest_counter_ions_Å": [1.95, 2.02, 2.02, 2.02, 3.01], "Bader_charge": -1.79}, "furthest_move_of_a_host_atom": "Al, by 0.08 Å"}, "deep_in_B": {"O in place of N": {"distances_to_the_nearest_counter_ions_Å": [1.95, 2.02, 2.02, 2.02, 3.01], "Bader_charge": -1.79}, "furthest_move_of_a_host_atom": "Al, by 0.08 Å"}, "at_the_lowest_of_the_wall's_places": {"O in place of N": {"distances_to_the_nearest_counter_ions_Å": [1.98, 1.98, 2.01, 2.03, 3.01], "Bader_charge": -1.79}, "furthest_move_of_a_host_atom": "Al, by 0.12 Å"}}, "from_the_last_filled_level_to_the_first_empty_one_on_the_k-mesh_deep_in_A_deep_in_B_and_at_the_lowest_place_eV": {"about": "The charged sheet bends the bands across this cell, which can narrow these by 1 eV or more, and in a squat cell its images can widen them. So they're neither the crystal's gap nor a lone defect's level.", "r²SCAN+rVV10": [4.42, 4.42, 4.37], "HSE06": [5.17, 5.17, 5.12], "with_the_walls_and_no_defect": {"r²SCAN+rVV10": 4.79, "HSE06": 5.54}}, "structure_in_r²SCAN+rVV10": {"about": "The atoms within 3.9 Å of the defect at the lowest of the wall's places, in Å from it.", "atoms": ["O 0.000 0.000 0.000", "Al -0.551 -1.665 -0.928", "Al -0.551 1.665 -0.928", "Al 2.005 0.000 0.028", "Al 0.069 0.000 2.025", "N 1.963 0.000 1.928", "N 2.372 -1.609 -0.894", "N 2.372 1.610 -0.894", "Al -3.007 0.000 0.009", "N -2.432 -1.593 -0.886", "N -2.432 1.593 -0.886", "N -0.030 -1.606 -2.752", "N -0.030 1.606 -2.752", "N -0.041 -3.219 0.022", "N -0.041 3.219 0.022", "N -0.454 1.610 2.853", "N -0.454 -1.610 2.853", "N -2.853 0.000 1.929", "Al 1.876 -1.612 -2.780", "Al 1.876 1.613 -2.780", "Al -0.554 0.000 -3.707", "Al 1.897 -3.235 0.021", "Al 1.897 3.236 0.021", "Al 0.052 -3.234 1.963", "Al 0.052 3.234 1.963"]}, "run_times": ["r²SCAN+rVV10 relaxation of the unit cell in our DFT code, with starts or steps proposed by the learned potential PET-MAD, and its Berry phases, 2 runs (4 atoms): 26 to 50 s each on 8 vCPUs (AMD EPYC).", "r²SCAN+rVV10 relaxations and elastic bands of a clean wall in our DFT code, with starts or steps proposed by the learned potential PET-MAD (36 atoms): 492 s on 8 vCPUs (AMD EPYC).", "r²SCAN+rVV10 single points in our DFT code, with a search for lower electronic states (36 atoms): 27 s on 8 vCPUs (AMD EPYC).", "r²SCAN+rVV10 relaxations and elastic bands of the clean wall in the defect's cell, in our DFT code, with starts or steps proposed by the learned potential PET-MAD (216 atoms): 2,561 s on 16 vCPUs (AMD EPYC).", "r²SCAN+rVV10 relaxations of the defect with the wall at one place, in our DFT code, with starts or steps proposed by the learned potential PET-MAD, 6 runs (216 atoms): 95 to 185 s each on 16 vCPUs (AMD EPYC).", "r²SCAN+rVV10 relaxations in our DFT code, where the defect's forms at the wall's places differed, from each other's: 11 s on 16 vCPUs (Intel Xeon).", "r²SCAN+rVV10 elastic bands of one step of the wall, in our DFT code, with starts or steps proposed by the learned potential PET-MAD, 3 runs (216 atoms): 652 to 1,375 s each on 16 vCPUs (AMD EPYC).", "r²SCAN+rVV10 single points in our DFT code, with a search for lower electronic states, 2 runs (216 atoms): 228 to 461 s each on 16 vCPUs (Intel Xeon, Intel Xeon 6975P-C).", "r²SCAN relaxation of the unit cell in our DFT code, with starts or steps proposed by the learned potential PET-MAD, and its Berry phases, 2 runs (4 atoms): 22 to 28 s each on 8 vCPUs (AMD EPYC).", "r²SCAN single points in our DFT code, with a search for lower electronic states, 2 runs (216 atoms): 159 to 490 s each on 16 vCPUs (AMD EPYC, Intel Xeon Platinum 8488C).", "PBEsol relaxation of the unit cell in our DFT code, with starts or steps proposed by the learned potential PET-MAD, and its Berry phases, 2 runs (4 atoms): 20 to 32 s each on 8 vCPUs (AMD EPYC).", "PBEsol single points in our DFT code, with a search for lower electronic states, 2 runs (216 atoms): 272 to 376 s each on 16 vCPUs (Intel Xeon, Intel Xeon 6975P-C).", "LDA relaxation of the unit cell in our DFT code, with starts or steps proposed by the learned potential PET-MAD, and its Berry phases, 2 runs (4 atoms): 17 to 19 s each on 8 vCPUs (AMD EPYC).", "LDA single points in our DFT code, with a search for lower electronic states, 2 runs (216 atoms): 198 to 212 s each on 16 vCPUs (AMD EPYC, Intel Xeon).", "HSE06 relaxation of the unit cell in our DFT code, with starts or steps proposed by the learned potential PET-MAD, 2 runs (4 atoms): 19 to 23 s each on 8 vCPUs (AMD EPYC).", "HSE06 single points in our DFT code, with a search for lower electronic states (216 atoms): 3,242 s on 16 vCPUs (Intel Xeon 6975P-C).", "HSE06 single points in our DFT code, with a search for lower electronic states (216 atoms): 106 s on one H100."]}